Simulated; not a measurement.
{"series": "Ions by the loss of NH2 from MCl2(NH2)2, in the gas", "what_changes": "the central atom, M", "about": "These values are gathered from the members' own records, and the series may have further members that aren't given here. A pair of members is compared in the methods that have both. The methods disagree on it if two put it in opposite orders, each by more than any stated margin, and it's otherwise too close to tell if one is within that margin. Signs are counted likewise. A percentage is null where the mean size is within the margin. Agreement between methods doesn't show that they're right.", "quantities": [{"quantity": "the threshold at 0 K of dissociative attachment, with the electron on what is lost, in eV", "methods_and_checks": ["A threshold is the least energy that an electron has to bring for the parts at rest, with no barrier or resonance calculated, and a negative one means that the step gives out energy. Single points in PySCF, in a triple-zeta basis with diffuse functions (quadruple zeta for CCSD(T)), on ωB97X-D3(BJ) structures, with a shared spin–orbit shift and, unless the value is vertical, zero-point energy. A member may never have been made. Each ion has the lowest form that any start reached. Other isomers weren't searched for, and may lie lower. Thresholds of attachment aren't checked against measurements."], "members": [{"member": "e⁻ + TiCl2(NH2)2 → TiCl2(NH2) + NH2⁻", "ωB97M-V": 2.6, "PBE0-D3(BJ)": 2.79, "r²SCAN-D4": 2.98, "B2GP-PLYP-D3(BJ)": 2.89, "CCSD(T)": 2.88}, {"member": "e⁻ + ZrCl2(NH2)2 → ZrCl2(NH2) + NH2⁻", "ωB97M-V": 3.55, "PBE0-D3(BJ)": 3.59, "r²SCAN-D4": 3.53, "B2GP-PLYP-D3(BJ)": 3.61, "CCSD(T)": 3.52}, {"member": "e⁻ + HfCl2(NH2)2 → HfCl2(NH2) + NH2⁻", "ωB97M-V": 3.96, "PBE0-D3(BJ)": 3.95, "r²SCAN-D4": 3.9, "B2GP-PLYP-D3(BJ)": 3.98, "CCSD(T)": 3.86}, {"member": "e⁻ + SiCl2(NH2)2 → SiCl2(NH2) + NH2⁻", "ωB97M-V": 4.15, "PBE0-D3(BJ)": 4.02, "r²SCAN-D4": 3.9, "B2GP-PLYP-D3(BJ)": 4.05, "CCSD(T)": 4.06}, {"member": "e⁻ + GeCl2(NH2)2 → GeCl2(NH2) + NH2⁻", "ωB97M-V": 2.93, "PBE0-D3(BJ)": 2.93, "r²SCAN-D4": 2.8, "B2GP-PLYP-D3(BJ)": 2.97, "CCSD(T)": 3.0}, {"member": "e⁻ + SnCl2(NH2)2 → SnCl2(NH2) + NH2⁻", "ωB97M-V": 2.38, "PBE0-D3(BJ)": 2.35, "r²SCAN-D4": 2.21, "B2GP-PLYP-D3(BJ)": 2.35, "CCSD(T)": 2.4}], "agreement": {"margin": 0.05, "all methods": {"on_each_member's_sign": {"agree": 6, "disagree": 0}, "on_each_pair's_order": {"agree": 13, "disagree": 1, "too_close_to_tell": 1}}, "PBE0-D3(BJ) against ωB97M-V": {"on_each_member's_sign": {"agree": 6, "disagree": 0}, "on_each_pair's_order": {"agree": 15, "disagree": 0}, "mean_difference": 0.01, "mean_absolute_difference_as_percent_of_the_mean_size": 2.0, "mean_absolute_difference_in_changes_between_members_as_percent_of_their_mean_size": 13.4}, "r²SCAN-D4 against ωB97M-V": {"on_each_member's_sign": {"agree": 6, "disagree": 0}, "on_each_pair's_order": {"agree": 13, "disagree": 1, "too_close_to_tell": 1}, "mean_difference": -0.0417, "mean_absolute_difference_as_percent_of_the_mean_size": 5.2, "mean_absolute_difference_in_changes_between_members_as_percent_of_their_mean_size": 27.1}, "B2GP-PLYP-D3(BJ) against ωB97M-V": {"on_each_member's_sign": {"agree": 6, "disagree": 0}, "on_each_pair's_order": {"agree": 15, "disagree": 0}, "mean_difference": 0.0467, "mean_absolute_difference_as_percent_of_the_mean_size": 2.8, "mean_absolute_difference_in_changes_between_members_as_percent_of_their_mean_size": 16.5}, "CCSD(T) against ωB97M-V": {"on_each_member's_sign": {"agree": 6, "disagree": 0}, "on_each_pair's_order": {"agree": 15, "disagree": 0}, "mean_difference": 0.025, "mean_absolute_difference_as_percent_of_the_mean_size": 3.0, "mean_absolute_difference_in_changes_between_members_as_percent_of_their_mean_size": 17.9}}}, {"quantity": "the threshold at 0 K of dissociative ionisation, in eV", "methods_and_checks": ["A threshold is the least energy that an electron has to bring for the parts at rest, with no barrier or resonance calculated, and a negative one means that the step gives out energy. Single points in PySCF, in a triple-zeta basis with diffuse functions (quadruple zeta for CCSD(T)), on ωB97X-D3(BJ) structures, with a shared spin–orbit shift and, unless the value is vertical, zero-point energy. A member may never have been made. Each ion has the lowest form that any start reached. Other isomers weren't searched for, and may lie lower. The check that follows covers only the members that are marked as within it. On 16 measured thresholds of dissociative ionisation (of halomethanes, three hydrides and three carbonyls), ωB97M-V is off by a mean of 0.25 eV (2.1%), which passes the limit of 3% that was set beforehand, as do its trends."], "members": [{"member": "e⁻ + TiCl2(NH2)2 → TiCl2(NH2)⁺ + NH2 + 2 e⁻", "ωB97M-V": 11.53, "PBE0-D3(BJ)": 11.42, "r²SCAN-D4": 11.35, "B2GP-PLYP-D3(BJ)": 11.45, "CCSD(T)": 11.6}, {"member": "e⁻ + ZrCl2(NH2)2 → ZrCl2(NH2)⁺ + NH2 + 2 e⁻", "ωB97M-V": 11.37, "PBE0-D3(BJ)": 11.23, "r²SCAN-D4": 11.15, "B2GP-PLYP-D3(BJ)": 11.36, "CCSD(T)": 11.41}, {"member": "e⁻ + HfCl2(NH2)2 → HfCl2(NH2)⁺ + NH2 + 2 e⁻", "ωB97M-V": 11.72, "PBE0-D3(BJ)": 11.58, "r²SCAN-D4": 11.55, "B2GP-PLYP-D3(BJ)": 11.71, "CCSD(T)": 11.71}, {"member": "e⁻ + SiCl2(NH2)2 → SiCl2(NH2)⁺ + NH2 + 2 e⁻", "ωB97M-V": 11.7, "PBE0-D3(BJ)": 11.64, "r²SCAN-D4": 11.55, "B2GP-PLYP-D3(BJ)": 11.65, "CCSD(T)": 11.75}, {"member": "e⁻ + GeCl2(NH2)2 → GeCl2(NH2)⁺ + NH2 + 2 e⁻", "ωB97M-V": 11.28, "PBE0-D3(BJ)": 11.19, "r²SCAN-D4": 11.14, "B2GP-PLYP-D3(BJ)": 11.25, "CCSD(T)": 11.34}, {"member": "e⁻ + SnCl2(NH2)2 → SnCl2(NH2)⁺ + NH2 + 2 e⁻", "ωB97M-V": 11.04, "PBE0-D3(BJ)": 10.93, "r²SCAN-D4": 10.9, "B2GP-PLYP-D3(BJ)": 11.0, "CCSD(T)": 11.1}], "agreement": {"margin": 0.05, "all methods": {"on_each_member's_sign": {"agree": 6, "disagree": 0}, "on_each_pair's_order": {"agree": 13, "disagree": 1, "too_close_to_tell": 1}}, "PBE0-D3(BJ) against ωB97M-V": {"on_each_member's_sign": {"agree": 6, "disagree": 0}, "on_each_pair's_order": {"agree": 13, "disagree": 0, "too_close_to_tell": 2}, "mean_difference": -0.108, "mean_absolute_difference_as_percent_of_the_mean_size": 0.9, "mean_absolute_difference_in_changes_between_members_as_percent_of_their_mean_size": 11.4}, "r²SCAN-D4 against ωB97M-V": {"on_each_member's_sign": {"agree": 6, "disagree": 0}, "on_each_pair's_order": {"agree": 13, "disagree": 0, "too_close_to_tell": 2}, "mean_difference": -0.167, "mean_absolute_difference_as_percent_of_the_mean_size": 1.5, "mean_absolute_difference_in_changes_between_members_as_percent_of_their_mean_size": 11.2}, "B2GP-PLYP-D3(BJ) against ωB97M-V": {"on_each_member's_sign": {"agree": 6, "disagree": 0}, "on_each_pair's_order": {"agree": 14, "disagree": 0, "too_close_to_tell": 1}, "mean_difference": -0.0367, "mean_absolute_difference_as_percent_of_the_mean_size": 0.3, "mean_absolute_difference_in_changes_between_members_as_percent_of_their_mean_size": 10.0}, "CCSD(T) against ωB97M-V": {"on_each_member's_sign": {"agree": 6, "disagree": 0}, "on_each_pair's_order": {"agree": 14, "disagree": 0, "too_close_to_tell": 1}, "mean_difference": 0.045, "mean_absolute_difference_as_percent_of_the_mean_size": 0.4, "mean_absolute_difference_in_changes_between_members_as_percent_of_their_mean_size": 9.8}}}, {"quantity": "the threshold at 0 K of dissociative attachment, with the electron on what remains, in eV", "methods_and_checks": ["A threshold is the least energy that an electron has to bring for the parts at rest, with no barrier or resonance calculated, and a negative one means that the step gives out energy. Single points in PySCF, in a triple-zeta basis with diffuse functions (quadruple zeta for CCSD(T)), on ωB97X-D3(BJ) structures, with a shared spin–orbit shift and, unless the value is vertical, zero-point energy. A member may never have been made. Each ion has the lowest form that any start reached. Other isomers weren't searched for, and may lie lower. Thresholds of attachment aren't checked against measurements."], "members": [{"member": "e⁻ + TiCl2(NH2)2 → TiCl2(NH2)⁻ + NH2", "note": "ωB97M-V is 0.48 eV from CCSD(T) for this value, so the main value is unsure. CCSD(T) is unsure, since its triples move it by 0.79 eV for this value.", "ωB97M-V": 1.95, "PBE0-D3(BJ)": 2.1, "r²SCAN-D4": 2.44, "B2GP-PLYP-D3(BJ)": 2.36, "CCSD(T)": 2.44}, {"member": "e⁻ + ZrCl2(NH2)2 → ZrCl2(NH2)⁻ + NH2", "ωB97M-V": 3.3, "PBE0-D3(BJ)": 3.38, "r²SCAN-D4": 3.27, "B2GP-PLYP-D3(BJ)": 3.35, "CCSD(T)": 3.23}, {"member": "e⁻ + HfCl2(NH2)2 → HfCl2(NH2)⁻ + NH2", "ωB97M-V": 3.69, "PBE0-D3(BJ)": 3.67, "r²SCAN-D4": 3.69, "B2GP-PLYP-D3(BJ)": 3.65, "CCSD(T)": 3.49}, {"member": "e⁻ + SiCl2(NH2)2 → SiCl2(NH2)⁻ + NH2", "ωB97M-V": 2.48, "PBE0-D3(BJ)": 2.46, "r²SCAN-D4": 2.43, "B2GP-PLYP-D3(BJ)": 2.53, "CCSD(T)": 2.53}, {"member": "e⁻ + GeCl2(NH2)2 → GeCl2(NH2)⁻ + NH2", "ωB97M-V": 0.46, "PBE0-D3(BJ)": 0.5, "r²SCAN-D4": 0.39, "B2GP-PLYP-D3(BJ)": 0.55, "CCSD(T)": 0.6}, {"member": "e⁻ + SnCl2(NH2)2 → SnCl2(NH2)⁻ + NH2", "ωB97M-V": -0.36, "PBE0-D3(BJ)": -0.39, "r²SCAN-D4": -0.5, "B2GP-PLYP-D3(BJ)": -0.43, "CCSD(T)": -0.33}], "agreement": {"margin": 0.05, "all methods": {"on_each_member's_sign": {"agree": 6, "disagree": 0}, "on_each_pair's_order": {"agree": 14, "disagree": 0, "too_close_to_tell": 1}}, "PBE0-D3(BJ) against ωB97M-V": {"on_each_member's_sign": {"agree": 6, "disagree": 0}, "on_each_pair's_order": {"agree": 15, "disagree": 0}, "mean_difference": 0.0333, "mean_absolute_difference_as_percent_of_the_mean_size": 2.8, "mean_absolute_difference_in_changes_between_members_as_percent_of_their_mean_size": 4.3}, "r²SCAN-D4 against ωB97M-V": {"on_each_member's_sign": {"agree": 6, "disagree": 0}, "on_each_pair's_order": {"agree": 14, "disagree": 0, "too_close_to_tell": 1}, "mean_difference": 0.0333, "mean_absolute_difference_as_percent_of_the_mean_size": 6.4, "mean_absolute_difference_in_changes_between_members_as_percent_of_their_mean_size": 11.5}, "B2GP-PLYP-D3(BJ) against ωB97M-V": {"on_each_member's_sign": {"agree": 6, "disagree": 0}, "on_each_pair's_order": {"agree": 15, "disagree": 0}, "mean_difference": 0.0817, "mean_absolute_difference_as_percent_of_the_mean_size": 5.8, "mean_absolute_difference_in_changes_between_members_as_percent_of_their_mean_size": 9.5}, "CCSD(T) against ωB97M-V": {"on_each_member's_sign": {"agree": 6, "disagree": 0}, "on_each_pair's_order": {"agree": 15, "disagree": 0}, "mean_difference": 0.0733, "mean_absolute_difference_as_percent_of_the_mean_size": 8.0, "mean_absolute_difference_in_changes_between_members_as_percent_of_their_mean_size": 14.0}}}]}